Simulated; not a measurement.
{"formula": "La4Si2O7S3", "space_group": "I4_1/amd", "property": "infrared spectrum", "method": {"name": "r²SCAN, from the harmonic vibrations at Γ and the Born charges", "program": "dft", "known_error": "In our tests of r²SCAN on 200 measured infrared and Raman lines of 41 crystals, half of the frequencies were within 1.6% and nine in ten within 7%, soft ones worst, but no intensity was compared with a measurement."}, "notes": ["By symmetry, the optical modes are 12A1g + 15B1g + 9B2g + 25Eg, seen in Raman spectra alone; 15A2u + 24Eu, seen in infrared spectra alone; and 8A1u + 10A2g + 9B1u + 13B2u, seen in neither.", "Only a few kinds of bond are examined in naming a mode's motion, so it may also stretch others.", "The lines are at their harmonic, transverse frequencies. Stability away from Γ wasn't calculated. Intensities are areas, averaged over directions and for a mole of the formula as it's written. A relative one has the largest as 100, and is null where symmetry forbids the line. Brackets give the direction of the field that is absorbed. Only the main shares of the kinetic energy are given.", "The remaining notes are on the crystal's structure and ground state.", "The gap in r²SCAN is typically 20 to 30% too narrow, by our tests."], "structure": {"origin_choice": 2, "cell": {"a": 12.159, "c": 14.443}, "sites": [["La", "16g", 0.1709, 0.4209, 0.875], ["La", "16h", 0, 0.0124, 0.3424], ["Si", "16h", 0, 0.1266, 0.0977], ["O", "8e", 0, 0.25, 0.1435], ["O", "16h", 0, 0.0264, 0.1742], ["O", "32i", 0.1164, 0.11, 0.044], ["S", "4a", 0, 0.75, 0.125], ["S", "4b", 0, 0.25, 0.375], ["S", "16f", 0.3506, 0, 0]], "relaxed_in": "r²SCAN", "starting_structure": "a measured one from the Crystallography Open Database"}, "values": {"infrared_active_lines": 39, "strongest_line_cm-1": 953, "its_intensity_km_per_mol": 2444, "total_intensity_km_per_mol": 12905, "highest_polar_longitudinal_frequency_cm-1": 1020, "lines": [{"frequency_cm-1": 38, "symmetry": "A2g", "relative_intensity": null, "raman_active": false, "kinetic_energy": "La 52%, S 42%"}, {"frequency_cm-1": 39, "symmetry": "Eg", "relative_intensity": null, "raman_active": true, "kinetic_energy": "La 66%, O 18%"}, {"frequency_cm-1": 70, "symmetry": "Eu (⊥ c)", "relative_intensity": 0, "raman_active": false, "kinetic_energy": "La 77%, S 18%"}, {"frequency_cm-1": 81, "symmetry": "B2u", "relative_intensity": null, "raman_active": false, "kinetic_energy": "La 67%, S 26%"}, {"frequency_cm-1": 84, "symmetry": "A2u (∥ c)", "relative_intensity": 2, "raman_active": false, "kinetic_energy": "La 48%, S 46%"}, {"frequency_cm-1": 84, "symmetry": "A1u", "relative_intensity": null, "raman_active": false, "kinetic_energy": "La 90%"}, {"frequency_cm-1": 86, "symmetry": "Eg", "relative_intensity": null, "raman_active": true, "kinetic_energy": "La 84%"}, {"frequency_cm-1": 87, "symmetry": "Eu (⊥ c)", "relative_intensity": 6, "raman_active": false, "kinetic_energy": "La 86%"}, {"frequency_cm-1": 88, "symmetry": "B2g", "relative_intensity": null, "raman_active": true, "kinetic_energy": "La 91%"}, {"frequency_cm-1": 90, "symmetry": "B1g", "relative_intensity": null, "raman_active": true, "kinetic_energy": "La 95%"}, {"frequency_cm-1": 91, "symmetry": "B1u", "relative_intensity": null, "raman_active": false, "kinetic_energy": "La 96%"}, {"frequency_cm-1": 96, "symmetry": "A1g", "relative_intensity": null, "raman_active": true, "kinetic_energy": "La 86%"}, {"frequency_cm-1": 97, "symmetry": "A2u (∥ c)", "relative_intensity": 2, "raman_active": false, "kinetic_energy": "La 57%, S 39%"}, {"frequency_cm-1": 98, "symmetry": "Eg", "relative_intensity": null, "raman_active": true, "kinetic_energy": "La 85%"}, {"frequency_cm-1": 98, "symmetry": "A2g", "relative_intensity": null, "raman_active": false, "kinetic_energy": "La 93%"}, {"frequency_cm-1": 106, "symmetry": "B2g", "relative_intensity": null, "raman_active": true, "kinetic_energy": "La 67%, S 31%"}, {"frequency_cm-1": 106, "symmetry": "Eu (⊥ c)", "relative_intensity": 16, "raman_active": false, "kinetic_energy": "La 70%, S 22%"}, {"frequency_cm-1": 108, "symmetry": "B1g", "relative_intensity": null, "raman_active": true, "kinetic_energy": "La 91%"}, {"frequency_cm-1": 108, "symmetry": "Eg", "relative_intensity": null, "raman_active": true, "kinetic_energy": "La 45%, O 44%"}, {"frequency_cm-1": 108, "symmetry": "B1u", "relative_intensity": null, "raman_active": false, "kinetic_energy": "La 86%"}, {"frequency_cm-1": 111, "symmetry": "A2g", "relative_intensity": null, "raman_active": false, "kinetic_energy": "La 74%, S 20%"}, {"frequency_cm-1": 115, "symmetry": "A2u (∥ c)", "relative_intensity": 2, "raman_active": false, "kinetic_energy": "La 87%"}, {"frequency_cm-1": 120, "symmetry": "B2u", "relative_intensity": null, "raman_active": false, "kinetic_energy": "La 84%"}, {"frequency_cm-1": 121, "symmetry": "Eg", "relative_intensity": null, "raman_active": true, "kinetic_energy": "La 63%, S 29%"}, {"frequency_cm-1": 124, "symmetry": "Eu (⊥ c)", "relative_intensity": 0, "raman_active": false, "kinetic_energy": "La 80%"}, {"frequency_cm-1": 128, "symmetry": "Eg", "relative_intensity": null, "raman_active": true, "kinetic_energy": "La 55%, S 22%, O 20%"}, {"frequency_cm-1": 132, "symmetry": "Eu (⊥ c)", "relative_intensity": 11, "raman_active": false, "kinetic_energy": "La 76%"}, {"frequency_cm-1": 133, "symmetry": "B1g", "relative_intensity": null, "raman_active": true, "kinetic_energy": "S 76%"}, {"frequency_cm-1": 137, "symmetry": "B1g", "relative_intensity": null, "raman_active": true, "kinetic_energy": "S 84%"}, {"frequency_cm-1": 139, "symmetry": "A1g", "relative_intensity": null, "raman_active": true, "kinetic_energy": "La 96%"}, {"frequency_cm-1": 140, "symmetry": "A2u (∥ c)", "relative_intensity": 9, "raman_active": false, "kinetic_energy": "S 77%"}, {"frequency_cm-1": 144, "symmetry": "A2g", "relative_intensity": null, "raman_active": false, "kinetic_energy": "La 64%, S 34%"}, {"frequency_cm-1": 148, "symmetry": "A2u (∥ c)", "relative_intensity": 2, "raman_active": false, "kinetic_energy": "S 90%"}, {"frequency_cm-1": 149, "symmetry": "B1u", "relative_intensity": null, "raman_active": false, "kinetic_energy": "La 97%"}, {"frequency_cm-1": 150, "symmetry": "B2g", "relative_intensity": null, "raman_active": true, "kinetic_energy": "S 62%, La 35%"}, {"frequency_cm-1": 151, "symmetry": "B2u", "relative_intensity": null, "raman_active": false, "kinetic_energy": "La 68%, O 18%"}, {"frequency_cm-1": 152, "symmetry": "Eu (⊥ c)", "relative_intensity": 4, "raman_active": false, "kinetic_energy": "O 46%, La 25%"}, {"frequency_cm-1": 152, "symmetry": "A1u", "relative_intensity": null, "raman_active": false, "kinetic_energy": "La 95%"}, {"frequency_cm-1": 153, "symmetry": "Eg", "relative_intensity": null, "raman_active": true, "kinetic_energy": "La 67%"}, {"frequency_cm-1": 157, "symmetry": "Eg", "relative_intensity": null, "raman_active": true, "kinetic_energy": "La 78%"}, {"frequency_cm-1": 160, "symmetry": "Eu (⊥ c)", "relative_intensity": 0, "raman_active": false, "kinetic_energy": "O 37%, La 30%, S 27%"}, {"frequency_cm-1": 163, "symmetry": "A1g", "relative_intensity": null, "raman_active": true, "kinetic_energy": "La 89%"}, {"frequency_cm-1": 169, "symmetry": "A2u (∥ c)", "relative_intensity": 3, "raman_active": false, "kinetic_energy": "La 56%, O 30%"}, {"frequency_cm-1": 174, "symmetry": "B1g", "relative_intensity": null, "raman_active": true, "kinetic_energy": "La 62%, S 17%"}, {"frequency_cm-1": 174, "symmetry": "B2u", "relative_intensity": null, "raman_active": false, "kinetic_energy": "La 39%, S 39%, O 16%"}, {"frequency_cm-1": 180, "symmetry": "B2u", "relative_intensity": null, "raman_active": false, "kinetic_energy": "La 33%, O 31%, S 23%"}, {"frequency_cm-1": 184, "symmetry": "B1g", "relative_intensity": null, "raman_active": true, "kinetic_energy": "La 90%"}, {"frequency_cm-1": 188, "symmetry": "A2u (∥ c)", "relative_intensity": 31, "raman_active": false, "kinetic_energy": "La 42%, O 23%, S 19%"}, {"frequency_cm-1": 191, "symmetry": "Eu (⊥ c)", "relative_intensity": 44, "raman_active": false, "kinetic_energy": "La 45%, O 35%", "motion": "stretches La–O"}, {"frequency_cm-1": 191, "symmetry": "B2g", "relative_intensity": null, "raman_active": true, "kinetic_energy": "O 60%, S 26%", "motion": "stretches La–O"}, {"frequency_cm-1": 195, "symmetry": "B1g", "relative_intensity": null, "raman_active": true, "kinetic_energy": "O 42%, La 32%, Si 23%", "motion": "shifts Si₂O₇ groups"}, {"frequency_cm-1": 195, "symmetry": "Eg", "relative_intensity": null, "raman_active": true, "kinetic_energy": "S 38%, O 36%"}, {"frequency_cm-1": 196, "symmetry": "A1g", "relative_intensity": null, "raman_active": true, "kinetic_energy": "O 45%, Si 33%, La 16%", "motion": "shifts Si₂O₇ groups"}, {"frequency_cm-1": 201, "symmetry": "A2g", "relative_intensity": null, "raman_active": false, "kinetic_energy": "O 47%, S 39%"}, {"frequency_cm-1": 207, "symmetry": "Eg", "relative_intensity": null, "raman_active": true, "kinetic_energy": "S 39%, O 37%"}, {"frequency_cm-1": 213, "symmetry": "Eg", "relative_intensity": null, "raman_active": true, "kinetic_energy": "O 54%, Si 17%, S 17%", "motion": "stretches La–O"}, {"frequency_cm-1": 214, "symmetry": "Eu (⊥ c)", "relative_intensity": 15, "raman_active": false, "kinetic_energy": "S 59%, O 31%"}, {"frequency_cm-1": 217, "symmetry": "Eu (⊥ c)", "relative_intensity": 3, "raman_active": false, "kinetic_energy": "S 40%, O 37%, Si 16%"}, {"frequency_cm-1": 220, "symmetry": "B1u", "relative_intensity": null, "raman_active": false, "kinetic_energy": "S 76%, O 17%"}, {"frequency_cm-1": 221, "symmetry": "Eu (⊥ c)", "relative_intensity": 7, "raman_active": false, "kinetic_energy": "S 70%, O 17%"}, {"frequency_cm-1": 226, "symmetry": "A1u", "relative_intensity": null, "raman_active": false, "kinetic_energy": "S 52%, O 27%"}, {"frequency_cm-1": 231, "symmetry": "Eg", "relative_intensity": null, "raman_active": true, "kinetic_energy": "S 67%, O 21%"}, {"frequency_cm-1": 238, "symmetry": "Eu (⊥ c)", "relative_intensity": 0, "raman_active": false, "kinetic_energy": "S 87%"}, {"frequency_cm-1": 240, "symmetry": "A2g", "relative_intensity": null, "raman_active": false, "kinetic_energy": "S 59%, O 29%"}, {"frequency_cm-1": 241, "symmetry": "A2u (∥ c)", "relative_intensity": 2, "raman_active": false, "kinetic_energy": "S 51%, O 31%"}, {"frequency_cm-1": 243, "symmetry": "Eg", "relative_intensity": null, "raman_active": true, "kinetic_energy": "S 74%"}, {"frequency_cm-1": 244, "symmetry": "A2u (∥ c)", "relative_intensity": 22, "raman_active": false, "kinetic_energy": "S 40%, O 39%, La 19%"}, {"frequency_cm-1": 245, "symmetry": "A1g", "relative_intensity": null, "raman_active": true, "kinetic_energy": "O 75%", "motion": "bends Si₂O₇ groups"}, {"frequency_cm-1": 249, "symmetry": "B2g", "relative_intensity": null, "raman_active": true, "kinetic_energy": "S 57%, O 35%"}, {"frequency_cm-1": 250, "symmetry": "Eu (⊥ c)", "relative_intensity": 31, "raman_active": false, "kinetic_energy": "O 52%, S 34%", "motion": "stretches La–O"}, {"frequency_cm-1": 254, "symmetry": "B2u", "relative_intensity": null, "raman_active": false, "kinetic_energy": "S 51%, O 33%"}, {"frequency_cm-1": 256, "symmetry": "B1u", "relative_intensity": null, "raman_active": false, "kinetic_energy": "O 68%", "motion": "turns Si₂O₇ groups"}, {"frequency_cm-1": 258, "symmetry": "B1g", "relative_intensity": null, "raman_active": true, "kinetic_energy": "S 67%, O 27%"}, {"frequency_cm-1": 263, "symmetry": "Eg", "relative_intensity": null, "raman_active": true, "kinetic_energy": "O 44%, S 40%", "motion": "stretches La–O"}, {"frequency_cm-1": 263, "symmetry": "A1u", "relative_intensity": null, "raman_active": false, "kinetic_energy": "O 68%, S 23%", "motion": "bends Si₂O₇ groups"}, {"frequency_cm-1": 267, "symmetry": "B2u", "relative_intensity": null, "raman_active": false, "kinetic_energy": "O 47%, S 41%"}, {"frequency_cm-1": 273, "symmetry": "B1u", "relative_intensity": null, "raman_active": false, "kinetic_energy": "O 84%, S 15%", "motion": "bends Si₂O₇ groups"}, {"frequency_cm-1": 273, "symmetry": "A2g", "relative_intensity": null, "raman_active": false, "kinetic_energy": "O 97%", "motion": "bends Si₂O₇ groups"}, {"frequency_cm-1": 274, "symmetry": "A1g", "relative_intensity": null, "raman_active": true, "kinetic_energy": "S 78%, O 17%"}, {"frequency_cm-1": 277, "symmetry": "Eg", "relative_intensity": null, "raman_active": true, "kinetic_energy": "S 69%, O 21%"}, {"frequency_cm-1": 277, "symmetry": "B1g", "relative_intensity": null, "raman_active": true, "kinetic_energy": "O 54%, S 34%", "motion": "stretches La–O"}, {"frequency_cm-1": 282, "symmetry": "Eu (⊥ c)", "relative_intensity": 4, "raman_active": false, "kinetic_energy": "O 88%", "motion": "turns Si₂O₇ groups"}, {"frequency_cm-1": 284, "symmetry": "B2g", "relative_intensity": null, "raman_active": true, "kinetic_energy": "O 82%, S 17%", "motion": "bends Si₂O₇ groups"}, {"frequency_cm-1": 287, "symmetry": "A1u", "relative_intensity": null, "raman_active": false, "kinetic_energy": "O 84%", "motion": "turns Si₂O₇ groups"}, {"frequency_cm-1": 294, "symmetry": "Eg", "relative_intensity": null, "raman_active": true, "kinetic_energy": "O 65%, S 28%", "motion": "turns Si₂O₇ groups"}, {"frequency_cm-1": 306, "symmetry": "Eu (⊥ c)", "relative_intensity": 2, "raman_active": false, "kinetic_energy": "S 46%, O 33%, Si 16%"}, {"frequency_cm-1": 327, "symmetry": "Eu (⊥ c)", "relative_intensity": 2, "raman_active": false, "kinetic_energy": "O 75%", "motion": "bends Si₂O₇ groups"}, {"frequency_cm-1": 329, "symmetry": "A2u (∥ c)", "relative_intensity": 0, "raman_active": false, "kinetic_energy": "O 89%", "motion": "bends Si₂O₇ groups"}, {"frequency_cm-1": 335, "symmetry": "Eg", "relative_intensity": null, "raman_active": true, "kinetic_energy": "O 88%", "motion": "bends Si₂O₇ groups"}, {"frequency_cm-1": 337, "symmetry": "A2g", "relative_intensity": null, "raman_active": false, "kinetic_energy": "O 82%", "motion": "bends Si₂O₇ groups"}, {"frequency_cm-1": 338, "symmetry": "B1g", "relative_intensity": null, "raman_active": true, "kinetic_energy": "O 89%", "motion": "bends Si₂O₇ groups"}, {"frequency_cm-1": 341, "symmetry": "A1g", "relative_intensity": null, "raman_active": true, "kinetic_energy": "O 90%", "motion": "bends Si₂O₇ groups"}, {"frequency_cm-1": 345, "symmetry": "B2g", "relative_intensity": null, "raman_active": true, "kinetic_energy": "O 80%, Si 19%", "motion": "bends Si₂O₇ groups"}, {"frequency_cm-1": 360, "symmetry": "B2u", "relative_intensity": null, "raman_active": false, "kinetic_energy": "O 84%", "motion": "bends Si₂O₇ groups"}, {"frequency_cm-1": 366, "symmetry": "B1u", "relative_intensity": null, "raman_active": false, "kinetic_energy": "O 91%", "motion": "bends Si₂O₇ groups"}, {"frequency_cm-1": 393, "symmetry": "A1u", "relative_intensity": null, "raman_active": false, "kinetic_energy": "O 78%, Si 18%", "motion": "bends Si₂O₇ groups"}, {"frequency_cm-1": 403, "symmetry": "A2u (∥ c)", "relative_intensity": 17, "raman_active": false, "kinetic_energy": "O 88%", "motion": "bends Si₂O₇ groups"}, {"frequency_cm-1": 412, "symmetry": "B2u", "relative_intensity": null, "raman_active": false, "kinetic_energy": "O 89%", "motion": "bends Si₂O₇ groups"}, {"frequency_cm-1": 423, "symmetry": "B1g", "relative_intensity": null, "raman_active": true, "kinetic_energy": "O 87%", "motion": "bends Si₂O₇ groups"}, {"frequency_cm-1": 430, "symmetry": "Eu (⊥ c)", "relative_intensity": 0, "raman_active": false, "kinetic_energy": "O 79%, Si 19%", "motion": "bends Si₂O₇ groups"}, {"frequency_cm-1": 430, "symmetry": "Eg", "relative_intensity": null, "raman_active": true, "kinetic_energy": "O 75%, Si 22%", "motion": "bends Si₂O₇ groups"}, {"frequency_cm-1": 434, "symmetry": "Eg", "relative_intensity": null, "raman_active": true, "kinetic_energy": "O 92%", "motion": "bends Si₂O₇ groups"}, {"frequency_cm-1": 445, "symmetry": "Eu (⊥ c)", "relative_intensity": 5, "raman_active": false, "kinetic_energy": "O 92%", "motion": "bends Si₂O₇ groups"}, {"frequency_cm-1": 448, "symmetry": "A1g", "relative_intensity": null, "raman_active": true, "kinetic_energy": "O 89%", "motion": "bends Si₂O₇ groups"}, {"frequency_cm-1": 485, "symmetry": "Eu (⊥ c)", "relative_intensity": 33, "raman_active": false, "kinetic_energy": "O 68%, Si 31%", "motion": "bends Si₂O₇ groups"}, {"frequency_cm-1": 492, "symmetry": "A2g", "relative_intensity": null, "raman_active": false, "kinetic_energy": "O 76%, Si 22%", "motion": "bends Si₂O₇ groups"}, {"frequency_cm-1": 501, "symmetry": "B1u", "relative_intensity": null, "raman_active": false, "kinetic_energy": "O 76%, Si 23%", "motion": "bends Si₂O₇ groups"}, {"frequency_cm-1": 512, "symmetry": "Eg", "relative_intensity": null, "raman_active": true, "kinetic_energy": "O 71%, Si 27%", "motion": "bends Si₂O₇ groups"}, {"frequency_cm-1": 514, "symmetry": "A2u (∥ c)", "relative_intensity": 3, "raman_active": false, "kinetic_energy": "O 79%, Si 20%", "motion": "bends Si₂O₇ groups"}, {"frequency_cm-1": 516, "symmetry": "B1g", "relative_intensity": null, "raman_active": true, "kinetic_energy": "O 82%, Si 16%", "motion": "bends Si₂O₇ groups"}, {"frequency_cm-1": 521, "symmetry": "A1u", "relative_intensity": null, "raman_active": false, "kinetic_energy": "O 86%", "motion": "bends Si₂O₇ groups"}, {"frequency_cm-1": 521, "symmetry": "B2g", "relative_intensity": null, "raman_active": true, "kinetic_energy": "O 79%, Si 19%", "motion": "bends Si₂O₇ groups"}, {"frequency_cm-1": 525, "symmetry": "Eu (⊥ c)", "relative_intensity": 16, "raman_active": false, "kinetic_energy": "O 77%, Si 21%", "motion": "bends Si₂O₇ groups"}, {"frequency_cm-1": 527, "symmetry": "A1g", "relative_intensity": null, "raman_active": true, "kinetic_energy": "O 82%, Si 17%", "motion": "bends Si₂O₇ groups"}, {"frequency_cm-1": 536, "symmetry": "B2u", "relative_intensity": null, "raman_active": false, "kinetic_energy": "O 86%", "motion": "bends Si₂O₇ groups"}, {"frequency_cm-1": 547, "symmetry": "Eg", "relative_intensity": null, "raman_active": true, "kinetic_energy": "O 78%, Si 20%", "motion": "bends Si₂O₇ groups"}, {"frequency_cm-1": 700, "symmetry": "A2u (∥ c)", "relative_intensity": 7, "raman_active": false, "kinetic_energy": "O 59%, Si 41%", "motion": "stretches Si–O symmetrically"}, {"frequency_cm-1": 701, "symmetry": "B2u", "relative_intensity": null, "raman_active": false, "kinetic_energy": "O 60%, Si 40%", "motion": "stretches Si–O symmetrically"}, {"frequency_cm-1": 709, "symmetry": "B1g", "relative_intensity": null, "raman_active": true, "kinetic_energy": "O 59%, Si 40%", "motion": "stretches Si–O symmetrically"}, {"frequency_cm-1": 717, "symmetry": "A1g", "relative_intensity": null, "raman_active": true, "kinetic_energy": "O 61%, Si 38%", "motion": "stretches Si–O symmetrically"}, {"frequency_cm-1": 835, "symmetry": "A2u (∥ c)", "relative_intensity": 68, "raman_active": false, "kinetic_energy": "O 59%, Si 41%", "motion": "stretches Si–O antisymmetrically"}, {"frequency_cm-1": 836, "symmetry": "Eu (⊥ c)", "relative_intensity": 9, "raman_active": false, "kinetic_energy": "O 89%", "motion": "stretches Si–O symmetrically"}, {"frequency_cm-1": 838, "symmetry": "Eg", "relative_intensity": null, "raman_active": true, "kinetic_energy": "O 90%", "motion": "stretches Si–O symmetrically"}, {"frequency_cm-1": 841, "symmetry": "A1g", "relative_intensity": null, "raman_active": true, "kinetic_energy": "O 59%, Si 41%", "motion": "stretches Si–O antisymmetrically"}, {"frequency_cm-1": 842, "symmetry": "Eu (⊥ c)", "relative_intensity": 23, "raman_active": false, "kinetic_energy": "O 62%, Si 38%", "motion": "stretches Si–O antisymmetrically"}, {"frequency_cm-1": 845, "symmetry": "Eg", "relative_intensity": null, "raman_active": true, "kinetic_energy": "O 62%, Si 38%", "motion": "stretches Si–O antisymmetrically"}, {"frequency_cm-1": 864, "symmetry": "B1g", "relative_intensity": null, "raman_active": true, "kinetic_energy": "O 61%, Si 39%", "motion": "stretches Si–O antisymmetrically"}, {"frequency_cm-1": 879, "symmetry": "B2u", "relative_intensity": null, "raman_active": false, "kinetic_energy": "O 61%, Si 39%", "motion": "stretches Si–O antisymmetrically"}, {"frequency_cm-1": 912, "symmetry": "A2u (∥ c)", "relative_intensity": 1, "raman_active": false, "kinetic_energy": "O 65%, Si 35%", "motion": "stretches Si–O symmetrically"}, {"frequency_cm-1": 912, "symmetry": "B1g", "relative_intensity": null, "raman_active": true, "kinetic_energy": "O 65%, Si 35%", "motion": "stretches Si–O symmetrically"}, {"frequency_cm-1": 913, "symmetry": "B2u", "relative_intensity": null, "raman_active": false, "kinetic_energy": "O 63%, Si 37%", "motion": "stretches Si–O symmetrically"}, {"frequency_cm-1": 915, "symmetry": "A1g", "relative_intensity": null, "raman_active": true, "kinetic_energy": "O 65%, Si 35%", "motion": "stretches Si–O symmetrically"}, {"frequency_cm-1": 924, "symmetry": "A2g", "relative_intensity": null, "raman_active": false, "kinetic_energy": "O 54%, Si 46%", "motion": "stretches Si–O antisymmetrically"}, {"frequency_cm-1": 928, "symmetry": "B2g", "relative_intensity": null, "raman_active": true, "kinetic_energy": "O 55%, Si 45%", "motion": "stretches Si–O antisymmetrically"}, {"frequency_cm-1": 933, "symmetry": "B1u", "relative_intensity": null, "raman_active": false, "kinetic_energy": "O 54%, Si 46%", "motion": "stretches Si–O antisymmetrically"}, {"frequency_cm-1": 936, "symmetry": "Eg", "relative_intensity": null, "raman_active": true, "kinetic_energy": "O 54%, Si 46%", "motion": "stretches Si–O antisymmetrically"}, {"frequency_cm-1": 953, "symmetry": "Eu (⊥ c)", "relative_intensity": 100, "raman_active": false, "kinetic_energy": "O 54%, Si 45%", "motion": "stretches Si–O antisymmetrically"}, {"frequency_cm-1": 955, "symmetry": "A1u", "relative_intensity": null, "raman_active": false, "kinetic_energy": "O 54%, Si 46%", "motion": "stretches Si–O antisymmetrically"}, {"frequency_cm-1": 1008, "symmetry": "Eu (⊥ c)", "relative_intensity": 24, "raman_active": false, "kinetic_energy": "O 79%, Si 21%", "motion": "stretches Si–O antisymmetrically"}, {"frequency_cm-1": 1012, "symmetry": "Eg", "relative_intensity": null, "raman_active": true, "kinetic_energy": "O 78%, Si 22%", "motion": "stretches Si–O antisymmetrically"}]}, "ground_state": {"method": "r²SCAN", "program": "dft", "energy_above_hull_meV_per_atom": 0, "magnetic_order": "none"}, "notes_on_the_results": {"notes": ["The Born charges, as means over directions and each element's atoms, are 4.17 for La, 3.46 for Si, −2.31 for O and −2.49 for S. A line's dipole needn't follow from the mean Born charges, since their principal values run from 2.76 to 3.96 for Si, from −2.94 to −1.38 for O and from −3.29 to −0.99 for S."]}, "run_times": {"this_property": ["r²SCAN DFPT Γ-point phonons, permittivity and Born charges with their ground state (64 atoms, 16 k-points, further k-points of its own for the field's response): 5.3 min on 16 vCPUs (AMD EPYC)."]}}